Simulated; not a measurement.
{"formula": "MgAlO(AsO4)", "space_group": "C2/c", "property": "infrared spectrum", "method": {"name": "r²SCAN, from the harmonic vibrations at Γ and the Born charges", "program": "dft", "known_error": "In our tests of r²SCAN on 200 measured infrared and Raman lines of 41 crystals, half of the frequencies were within 1.6% and nine in ten within 7%, soft ones worst, but no intensity was compared with a measurement."}, "notes": ["By symmetry, the optical modes are 9Ag + 12Bg, seen in Raman spectra alone; and 11Au + 13Bu, seen in infrared spectra alone.", "Only a few kinds of bond are examined in naming a mode's motion, so it may also stretch others.", "The lines are at their harmonic, transverse frequencies, and a negative one is imaginary. Stability away from Γ wasn't calculated. Intensities are areas, averaged over directions and for a mole of the formula as it's written. A relative one has the largest as 100, and is null where symmetry forbids the line. Brackets give the direction of the field that is absorbed. Only the main shares of the kinetic energy are given.", "The remaining notes are on the crystal's structure and ground state.", "The gap in r²SCAN is typically 20 to 30% too narrow, by our tests."], "caution": "Some of these results are doubtful; see the notes after them.", "values": {"infrared_active_lines": 24, "strongest_line_cm-1": null, "as_calculated_for_the_unstable_structure": {"strongest_line_cm-1": 816, "its_intensity_km_per_mol": 884, "total_intensity_km_per_mol": 5198, "highest_polar_longitudinal_frequency_cm-1": 959, "lines": [{"frequency_cm-1": -51, "symmetry": "Bg", "relative_intensity": null, "raman_active": true, "kinetic_energy": "O 58%, As 25%, Mg 17%"}, {"frequency_cm-1": 138, "symmetry": "Bg", "relative_intensity": null, "raman_active": true, "kinetic_energy": "O 66%, As 29%"}, {"frequency_cm-1": 141, "symmetry": "Bu (⊥ b)", "relative_intensity": 5, "raman_active": false, "kinetic_energy": "Mg 56%, O 27%"}, {"frequency_cm-1": 161, "symmetry": "Au (∥ b)", "relative_intensity": 0, "raman_active": false, "kinetic_energy": "O 86%"}, {"frequency_cm-1": 161, "symmetry": "Ag", "relative_intensity": null, "raman_active": true, "kinetic_energy": "O 76%, As 23%"}, {"frequency_cm-1": 179, "symmetry": "Bg", "relative_intensity": null, "raman_active": true, "kinetic_energy": "Mg 45%, As 29%, O 26%"}, {"frequency_cm-1": 217, "symmetry": "Bg", "relative_intensity": null, "raman_active": true, "kinetic_energy": "O 37%, Mg 33%, As 30%"}, {"frequency_cm-1": 231, "symmetry": "Bu (⊥ b)", "relative_intensity": 2, "raman_active": false, "kinetic_energy": "Mg 48%, Al 35%"}, {"frequency_cm-1": 232, "symmetry": "Ag", "relative_intensity": null, "raman_active": true, "kinetic_energy": "O 56%, As 39%"}, {"frequency_cm-1": 257, "symmetry": "Bu (⊥ b)", "relative_intensity": 7, "raman_active": false, "kinetic_energy": "O 61%, Al 26%"}, {"frequency_cm-1": 288, "symmetry": "Bu (⊥ b)", "relative_intensity": 20, "raman_active": false, "kinetic_energy": "O 71%"}, {"frequency_cm-1": 293, "symmetry": "Ag", "relative_intensity": null, "raman_active": true, "kinetic_energy": "O 99%"}, {"frequency_cm-1": 296, "symmetry": "Au (∥ b)", "relative_intensity": 6, "raman_active": false, "kinetic_energy": "Al 49%, O 43%"}, {"frequency_cm-1": 313, "symmetry": "Au (∥ b)", "relative_intensity": 0, "raman_active": false, "kinetic_energy": "O 64%"}, {"frequency_cm-1": 316, "symmetry": "Bg", "relative_intensity": null, "raman_active": true, "kinetic_energy": "O 51%, Mg 33%, As 16%"}, {"frequency_cm-1": 318, "symmetry": "Bu (⊥ b)", "relative_intensity": 37, "raman_active": false, "kinetic_energy": "O 58%, Al 21%"}, {"frequency_cm-1": 331, "symmetry": "Bu (⊥ b)", "relative_intensity": 9, "raman_active": false, "kinetic_energy": "O 40%, Al 29%, As 29%"}, {"frequency_cm-1": 332, "symmetry": "Au (∥ b)", "relative_intensity": 41, "raman_active": false, "kinetic_energy": "Al 60%, O 32%", "motion": "stretches Al–O"}, {"frequency_cm-1": 339, "symmetry": "Bg", "relative_intensity": null, "raman_active": true, "kinetic_energy": "Mg 43%, O 39%, As 18%"}, {"frequency_cm-1": 358, "symmetry": "Bu (⊥ b)", "relative_intensity": 66, "raman_active": false, "kinetic_energy": "Al 60%, O 29%", "motion": "stretches Al–O"}, {"frequency_cm-1": 371, "symmetry": "Bu (⊥ b)", "relative_intensity": 46, "raman_active": false, "kinetic_energy": "Mg 40%, O 34%, Al 22%"}, {"frequency_cm-1": 374, "symmetry": "Ag", "relative_intensity": null, "raman_active": true, "kinetic_energy": "Mg 54%, O 40%"}, {"frequency_cm-1": 381, "symmetry": "Bg", "relative_intensity": null, "raman_active": true, "kinetic_energy": "O 83%, Mg 16%"}, {"frequency_cm-1": 412, "symmetry": "Au (∥ b)", "relative_intensity": 19, "raman_active": false, "kinetic_energy": "Al 53%, O 33%"}, {"frequency_cm-1": 431, "symmetry": "Ag", "relative_intensity": null, "raman_active": true, "kinetic_energy": "O 98%"}, {"frequency_cm-1": 443, "symmetry": "Bu (⊥ b)", "relative_intensity": 8, "raman_active": false, "kinetic_energy": "O 81%"}, {"frequency_cm-1": 452, "symmetry": "Bg", "relative_intensity": null, "raman_active": true, "kinetic_energy": "O 85%"}, {"frequency_cm-1": 468, "symmetry": "Bu (⊥ b)", "relative_intensity": 1, "raman_active": false, "kinetic_energy": "O 72%, Al 20%"}, {"frequency_cm-1": 473, "symmetry": "Bg", "relative_intensity": null, "raman_active": true, "kinetic_energy": "O 91%"}, {"frequency_cm-1": 479, "symmetry": "Au (∥ b)", "relative_intensity": 28, "raman_active": false, "kinetic_energy": "O 63%, Mg 28%"}, {"frequency_cm-1": 558, "symmetry": "Ag", "relative_intensity": null, "raman_active": true, "kinetic_energy": "O 82%"}, {"frequency_cm-1": 560, "symmetry": "Au (∥ b)", "relative_intensity": 7, "raman_active": false, "kinetic_energy": "O 82%"}, {"frequency_cm-1": 607, "symmetry": "Au (∥ b)", "relative_intensity": 43, "raman_active": false, "kinetic_energy": "O 62%, Mg 33%"}, {"frequency_cm-1": 621, "symmetry": "Ag", "relative_intensity": null, "raman_active": true, "kinetic_energy": "O 66%, Mg 29%"}, {"frequency_cm-1": 664, "symmetry": "Au (∥ b)", "relative_intensity": 29, "raman_active": false, "kinetic_energy": "Al 83%, O 15%", "motion": "stretches Al–O"}, {"frequency_cm-1": 710, "symmetry": "Bg", "relative_intensity": null, "raman_active": true, "kinetic_energy": "O 92%", "motion": "stretches Al–O"}, {"frequency_cm-1": 802, "symmetry": "Bg", "relative_intensity": null, "raman_active": true, "kinetic_energy": "O 83%, As 17%", "motion": "stretches As–O"}, {"frequency_cm-1": 816, "symmetry": "Bu (⊥ b)", "relative_intensity": 100, "raman_active": false, "kinetic_energy": "O 76%, As 15%", "motion": "stretches As–O and Al–O"}, {"frequency_cm-1": 822, "symmetry": "Bu (⊥ b)", "relative_intensity": 74, "raman_active": false, "kinetic_energy": "O 80%", "motion": "stretches As–O and Al–O"}, {"frequency_cm-1": 836, "symmetry": "Ag", "relative_intensity": null, "raman_active": true, "kinetic_energy": "O 86%", "motion": "stretches As–O"}, {"frequency_cm-1": 858, "symmetry": "Au (∥ b)", "relative_intensity": 21, "raman_active": false, "kinetic_energy": "O 88%", "motion": "stretches As–O"}, {"frequency_cm-1": 878, "symmetry": "Au (∥ b)", "relative_intensity": 14, "raman_active": false, "kinetic_energy": "O 92%", "motion": "stretches As–O"}, {"frequency_cm-1": 878, "symmetry": "Ag", "relative_intensity": null, "raman_active": true, "kinetic_energy": "O 97%", "motion": "stretches As–O"}, {"frequency_cm-1": 893, "symmetry": "Bu (⊥ b)", "relative_intensity": 5, "raman_active": false, "kinetic_energy": "O 80%", "motion": "stretches Al–O"}, {"frequency_cm-1": 914, "symmetry": "Bg", "relative_intensity": null, "raman_active": true, "kinetic_energy": "O 89%", "motion": "stretches As–O and Al–O"}]}}, "structure": {"cell": {"a": 7.261, "b": 8.125, "c": 6.844, "beta": 117.35}, "sites": [["Mg", "4e", 0, 0.298, 0.25], ["Al", "4a", 0, 0, 0], ["As", "4e", 0, 0.6388, 0.25], ["O", "4e", 0, 0.0611, 0.25], ["O", "8f", 0.0101, 0.2426, 0.5528], ["O", "8f", 0.1939, 0.4988, 0.3536]], "relaxed_in": "r²SCAN", "starting_structure": "a calculated one from the Alexandria database"}, "ground_state": {"method": "r²SCAN", "program": "dft", "energy_above_hull_meV_per_atom": 54, "magnetic_order": "none"}, "notes_on_the_results": {"notes": ["No line or strength counts as a value, since the structure is unstable.", "The Born charges, as means over directions and each element's atoms, are 2.10 for Mg, 3.29 for Al, 3.33 for As and −1.74 for O. A line's dipole needn't follow from the mean Born charges, since their principal values run from 1.68 to 2.40 for Mg and from −2.51 to −1.10 for O.", "An imaginary frequency means that in r²SCAN the crystal would distort along that vibration. Moving the atoms along the vibration at 51i cm⁻¹ would lower the space group to P-1."]}, "run_times": {"this_property": ["r²SCAN DFPT Γ-point phonons, permittivity and Born charges with their ground state (16 atoms, 63 k-points, further k-points of its own for the field's response): 43 s on 16 vCPUs (Intel Xeon)."]}}